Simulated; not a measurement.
{"formula": "Sc3Hf5", "space_group": "Pmm2", "property": "magnetic moments under pressure", "method": {"name": "r²SCAN, from cells of slightly less and more volume with the shape and atoms relaxed, at 0 K", "program": "dft", "known_error": "In our tests of r²SCAN on three strongly magnetic metals, the net moment's fall with pressure was within 12% of the measured one in two of them, but three times too small in YFe₂, and in 29 crystals whose d ln m/d ln V was 1 or more, another meta-GGA found no magnetic order in half, and typically differed by a factor of two in the rest."}, "notes": ["The values leave out spin–orbit coupling."], "caution": "The crystal's structure or ground state is in some doubt; see the notes after the results.", "structure": {"cell": {"a": 3.216, "b": 5.075, "c": 11.304}, "sites": [["Sc", "1a", 0, 0, 0], ["Sc", "1b", 0, 0.5, 0.1683], ["Sc", "1c", 0.5, 0, 0.2645], ["Hf", "1a", 0, 0, 0.509], ["Hf", "1b", 0, 0.5, 0.6707], ["Hf", "1c", 0.5, 0, 0.7515], ["Hf", "1d", 0.5, 0.5, 0.4277], ["Hf", "1d", 0.5, 0.5, 0.9119]], "relaxed_in": "r²SCAN", "starting_structure": "a calculated one from the Alexandria database"}, "values": {"log_moment_slope_with_log_volume": null, "hydrostatic_bulk_modulus_GPa": 85.9}, "ground_state": {"method": "r²SCAN", "program": "dft", "energy_above_hull_meV_per_atom": 16, "magnetic_order": "ferromagnetic", "kind_of_order_is_decided_in_this_method": false}, "notes_on_the_results": {"notes": ["With 2% less and more volume (steps of 0.02 in ln V), and the shape and atoms relaxed, in the same magnetic order, the pressure changes by +1.78 and −1.66 GPa, which is a bulk modulus of 85.9 GPa. Each 1% of volume changes a by 0.30%, b by 0.34% and c by 0.36%.", "The moments are too weak for a slope, at 0.038 μB per atom. From the squeezed cell to the stretched one, the integral of the spin density's size is 0.034, 0.038 and 0.040 μB per atom.", "The remaining notes are on the crystal's structure and ground state.", "The magnetic order is undecided, since the lowest states are too close to rank with confidence. DFT often gives a metal weak moments that the real one lacks, so this one's may not be real."]}, "run_times": {"this_property": ["r²SCAN relaxation in a fixed cell, 6 runs (8 atoms, 462 k-points, spin-polarised): from 43 s (2 steps) to 4.1 min (4 steps) on 16 vCPUs, summing to 15 min."]}}